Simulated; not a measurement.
{"formula": "SrSc4In5", "space_group": "P4/mmm", "property": "Bader charges", "method": {"name": "r²SCAN, with Bader's analysis of the density", "program": "our DFT code", "known_error": "In our tests on over 100 crystals, our DFT code's and VASP's mean charges of an element differed by 0.01 e in the median, and by about 0.3 e at most, in perchlorates, where our DFT code's match a calculation with all the electrons."}, "notes": ["A Bader charge is not an oxidation state: in a salt it's usually smaller, and in an alloy it also counts how the atoms share the space.", "Our own script averages the atoms' charges, and gives any maximum of the density on a bond between two like atoms of a non-metal or metalloid to those atoms.", "Electrons between the atoms, as in an electride, count as an atom's unless the density has a maximum there."], "structure": {"cell": {"a": 3.645, "c": 18.253}, "sites": [["Sr", "1a", 0, 0, 0], ["Sc", "2g", 0, 0, 0.2199], ["Sc", "2g", 0, 0, 0.4068], ["In", "1d", 0.5, 0.5, 0.5], ["In", "2h", 0.5, 0.5, 0.1275], ["In", "2h", 0.5, 0.5, 0.3137]], "relaxed_in": "r²SCAN", "starting_structure": "a calculated one from the Alexandria database"}, "values": {"mean_charges_e": {"Sr": 1.23, "Sc": 1.34, "In": -1.31}, "mean_basin_volumes_Å3": {"Sr": 20.9, "Sc": 13.7, "In": 33.4}}, "ground_state": {"method": "r²SCAN", "program": "our DFT code", "energy_above_hull_meV_per_atom": 54, "magnetic_order": "none"}, "run_times": {"this_property": ["Our DFT code, r²SCAN single point with Bader charges (10 atoms, 392 k-points): 27 s on 4 vCPUs (AMD EPYC)."]}}